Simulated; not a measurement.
{"material": "amorphous SiO₂/largely crystalline HfO₂ with an oxide layer of Sn, at 3.6×10¹⁴ cations/cm²", "family": "thinner and thicker dipole layers between amorphous silica and largely crystalline hafnia", "design": {"dopant": "Sn", "codopant": null, "share": 50, "cations": 4}, "added_cations_1e14_per_cm2": {"Sn": 3.63}, "method": "Learned potentials made this structure. NEP89 quenched the two films, and PET-MAD relaxed them, and then, with every mass set to 25 u, melted the middle of the stack at 5000 K, held it at 3200 K for 4.5 ps, cooled it to 1400 K in 9 ps and then to 100 K, and relaxed it. r²SCAN at 500 eV (PAW, Γ point, dipole correction) then relaxed it for up to 12 steps, towards 0.12 eV/Å. Atoms tagged 0 stayed where the potentials put them, and those tagged 2 moved as one body. The undoped stacks' and crystalline oxides' values were calculated beforehand in the DFT code, with the same PAW files. A threshold shift is the vacuum step of a blank, which is the same stack with a layer of HfO₂, less this stack's. The blank's layer has as many cations as this one. What HSE06 adds to the blank is taken from a blank with eight. No cell was tested for whether bonds still join the silica to the hafnia.", "check_against_measurements": "At this dose the method failed its check. With La, Al and Y, mean shifts from the blank were 0.165 V off, where predicting no shift gives 0.166, though the three came out in the measured order. From the stack with no layer, which wasn't the check's zero, they were 0.05 V off. The measured values were interpolated or scaled from other doses, and the other elements and quantities are unchecked at this one. No measured shift was compared for Sn.", "limits": "There is no silicon channel, gate metal or fixed charge, and the layer was put at the interface by hand. The potentials have no explicit long-range electrostatics. PET-MAD's energies favour large dipoles more than r²SCAN's do, so it probably exaggerates differences between layers. The slab's free faces can set its gap. The melt's height is fixed by an assumed volume for each oxide, which the added thickness mostly repeats.", "note": "This is one small glass. Its step scatters from glass to glass by 0.6 to 1.2 V, depending on the layer, so only the mean of many is a prediction. A state's shares are as the DFT code divides it among the atoms, and another division would give other shares.", "zero_of_the_shifts": "The blank only adds HfO₂ to HfO₂, which should shift nothing, yet its vacuum step lies 0.21 ± 0.05 V from that of the stack with no layer, for an unknown cause. So the zero of these shifts is unsure by about that much, and those from the blank were mostly more negative than the measured ones. This layer's mean shift is negative from the blank and positive from the stack with no layer, so the calculation doesn't show which way it moves a threshold.", "threshold_shift_of_all_cells_V": {"mean": -0.082, "standard_error": 0.066, "cells": 118, "mean_from_the_stack_with_no_layer": 0.111}, "r2SCAN": {"vacuum_step_hafnia_less_silica_eV": -1.638, "slab_gap_eV": 3.244, "highest_filled_state_shares": {"Si": 0.0, "O": 0.96, "Hf": 0.03, "Sn": 0.01}, "lowest_empty_state_shares": {"Si": 0.03, "O": 0.53, "Hf": 0.05, "Sn": 0.39}, "threshold_shift_V": 0.626, "largest_force_left_eV_per_angstrom": 0.073, "dopants": {"Sn": {"effective_coordination_number": 4.66, "oxygen_bond_angstrom": 2.01, "share_of_its_oxygens_on_Si": 0.56, "share_of_its_oxygens_on_Hf": 0.5}}, "Si_O_Si_bridges": 42, "oxygens_on_one_Si": 12, "O_O_bonds": 0}, "structure_from_the_learned_potentials": {"cell_angstrom": [10.5, 10.5, 28.0], "elements": "Si O Si Si Si O O O O Si O O Si O O O O O Si O O Si O O Si Si O Si O Si O O O O Si O O Si O Si O O O Si Si O Si Si Si O Si O O O Si O O O O O O O O Si O O O O O Si O O Hf O Hf O O O O O O Hf O O O Hf Hf O Hf O O Hf Hf Hf O O Hf O Hf O O Hf Hf Hf O Hf O O O Hf O O Hf Hf Hf O O O O O O Hf O O Hf O O O O O O O O O O Hf O O Hf Hf O O O O Sn O Sn Sn O O O O O O O Sn", "tags": "000010011100010000011100110110011101101110000110110000111001101111001000221212122212212122222111211121122122221122122121122111222221111112111111111111111111", "positions_angstrom": [[8.664, 9.329, 6.454], [10.185, 8.838, 6.394], [7.684, 6.596, 6.308], [7.259, 2.282, 8.734], [8.981, 8.584, 11.368], [2.057, 10.131, 6.376], [5.978, 1.662, 7.94], [0.248, 6.698, 13.964], [5.327, 7.154, 12.412], [2.752, 2.372, 9.331], [9.453, 3.037, 5.461], [3.985, 9.291, 7.851], [4.941, 5.082, 6.481], [10.298, 0.183, 9.507], [10.035, 4.465, 7.71], [1.264, 8.725, 8.439], [8.048, 9.364, 7.975], [1.68, 3.224, 8.507], [7.469, 8.053, 8.774], [3.938, 9.176, 12.893], [3.776, 7.419, 10.075], [4.804, 10.209, 11.73], [6.226, 5.941, 5.964], [8.746, 0.332, 5.844], [5.231, 4.336, 9.409], [4.27, 6.488, 11.346], [8.416, 2.32, 7.618], [9.229, 0.875, 10.537], [4.144, 3.147, 9.549], [5.539, 1.998, 6.394], [4.389, 0.881, 6.124], [8.625, 3.593, 15.598], [10.408, 8.277, 10.652], [7.805, 1.324, 9.909], [3.386, 0.126, 7.165], [3.962, 1.027, 12.112], [0.489, 4.59, 10.213], [2.026, 5.938, 6.328], [8.913, 10.202, 11.626], [5.506, 8.508, 13.295], [6.732, 3.702, 9.317], [6.88, 1.986, 5.471], [7.811, 8.13, 5.706], [4.512, 8.522, 9.152], [0.859, 4.606, 8.624], [9.889, 2.238, 11.131], [8.173, 2.574, 14.387], [1.22, 8.806, 6.818], [0.651, 3.251, 11.181], [5.111, 5.255, 10.721], [9.922, 4.499, 6.081], [8.8, 5.603, 5.686], [1.813, 5.718, 7.929], [5.887, 7.891, 8.633], [9.332, 7.409, 14.146], [5.873, 5.149, 15.133], [6.202, 9.746, 12.424], [4.932, 5.23, 8.084], [3.539, 5.602, 5.862], [1.982, 9.915, 10.818], [1.964, 2.327, 10.788], [0.9, 5.006, 5.565], [4.82, 9.766, 10.199], [0.793, 9.402, 9.854], [7.842, 8.112, 10.319], [8.692, 7.69, 12.679], [4.967, 3.49, 6.17], [1.839, 7.519, 6.075], [9.221, 8.863, 14.924], [8.409, 1.913, 6.047], [7.998, 6.759, 7.922], [3.024, 1.074, 8.408], [6.318, 5.17, 21.013], [7.43, 3.421, 20.723], [4.762, 10.349, 18.381], [10.151, 10.418, 20.525], [0.7, 9.547, 13.397], [7.761, 1.672, 22.537], [9.375, 1.596, 14.011], [4.952, 1.668, 22.489], [10.15, 3.414, 20.521], [3.654, 10.418, 22.112], [8.806, 0.172, 16.549], [2.182, 10.417, 20.72], [7.432, 10.423, 20.724], [10.354, 0.102, 14.857], [1.066, 1.668, 21.002], [2.914, 6.019, 12.062], [1.068, 8.668, 21.005], [2.51, 8.669, 22.535], [2.509, 1.67, 22.528], [8.906, 3.418, 22.11], [1.068, 5.167, 21.003], [10.348, 3.353, 18.351], [6.937, 1.669, 15.125], [8.868, 8.509, 17.932], [6.319, 8.672, 21.011], [3.622, 4.8, 18.057], [9.97, 6.9, 18.391], [8.958, 5.191, 17.816], [4.902, 10.421, 20.529], [2.24, 8.666, 17.361], [2.127, 5.362, 16.912], [8.905, 10.42, 22.112], [7.763, 5.169, 22.539], [2.571, 1.6, 16.357], [10.204, 1.669, 22.482], [4.952, 5.169, 22.488], [2.18, 6.918, 20.721], [6.316, 1.671, 21.012], [6.606, 6.979, 17.084], [3.425, 10.202, 16.71], [3.655, 6.917, 22.113], [3.652, 3.418, 22.112], [10.02, 10.481, 18.294], [10.149, 6.917, 20.521], [4.952, 8.668, 22.485], [3.439, 7.062, 16.96], [2.509, 5.168, 22.534], [0.865, 10.389, 16.727], [3.725, 1.799, 18.089], [8.908, 6.918, 22.113], [7.762, 8.674, 22.539], [8.893, 1.911, 18.337], [4.944, 3.423, 18.476], [0.855, 7.024, 16.938], [4.901, 6.918, 20.528], [10.204, 5.166, 22.478], [4.901, 3.418, 20.53], [2.181, 3.42, 20.717], [10.204, 8.663, 22.481], [2.473, 5.091, 15.023], [0.777, 8.77, 18.865], [5.997, 8.662, 18.948], [3.98, 2.485, 15.336], [7.504, 8.674, 16.279], [0.844, 5.164, 18.833], [7.43, 6.922, 20.728], [7.309, 1.499, 17.154], [5.005, 6.958, 18.384], [0.802, 1.584, 18.888], [6.282, 10.236, 16.985], [1.284, 3.288, 16.893], [6.153, 8.472, 14.731], [5.62, 3.276, 14.72], [0.788, 3.828, 12.676], [7.486, 5.2, 16.35], [1.601, 5.458, 13.359], [8.394, 6.678, 15.257], [6.354, 3.375, 17.01], [1.772, 1.058, 14.504], [7.153, 3.293, 13.328], [6.13, 1.558, 18.886], [3.522, 8.744, 18.834], [6.001, 5.212, 18.959], [2.256, 0.044, 12.736]]}, "structure_after_r2SCAN": {"cell_angstrom": [10.5, 10.5, 28.0], "elements": "Si O Si Si Si O O O O Si O O Si O O O O O Si O O Si O O Si Si O Si O Si O O O O Si O O Si O Si O O O Si Si O Si Si Si O Si O O O Si O O O O O O O O Si O O O O O Si O O Hf O Hf O O O O O O Hf O O O Hf Hf O Hf O O Hf Hf Hf O O Hf O Hf O O Hf Hf Hf O Hf O O O Hf O O Hf Hf Hf O O O O O O Hf O O Hf O O O O O O O O O O Hf O O Hf Hf O O O O Sn O Sn Sn O O O O O O O Sn", "tags": "000010011100010000011100110110011101101110000110110000111001101111001000221212122212212122222111211121122122221122122121122111222221111112111111111111111111", "positions_angstrom": [[8.664, 9.329, 6.454], [10.185, 8.838, 6.394], [7.684, 6.596, 6.308], [7.259, 2.282, 8.734], [9.011, 8.566, 11.331], [2.057, 10.131, 6.376], [5.978, 1.662, 7.94], [0.363, 6.659, 13.846], [5.36, 7.166, 12.344], [2.757, 2.37, 9.325], [9.453, 3.037, 5.461], [3.985, 9.291, 7.851], [4.941, 5.082, 6.481], [10.293, 0.177, 9.484], [10.035, 4.465, 7.71], [1.264, 8.725, 8.439], [8.048, 9.364, 7.975], [1.68, 3.224, 8.507], [7.469, 8.053, 8.774], [4.011, 9.206, 12.869], [3.766, 7.418, 10.059], [4.885, 10.228, 11.706], [6.226, 5.941, 5.964], [8.746, 0.332, 5.844], [5.24, 4.328, 9.396], [4.303, 6.482, 11.302], [8.416, 2.32, 7.618], [9.219, 0.856, 10.512], [4.145, 3.149, 9.554], [5.539, 1.998, 6.394], [4.389, 0.881, 6.124], [8.725, 3.522, 15.343], [10.434, 8.272, 10.618], [7.786, 1.297, 9.898], [3.386, 0.126, 7.165], [4.037, 1.048, 12.055], [0.501, 4.587, 10.215], [2.026, 5.938, 6.328], [8.937, 10.18, 11.608], [5.562, 8.501, 13.236], [6.742, 3.701, 9.308], [6.88, 1.986, 5.471], [7.811, 8.13, 5.706], [4.512, 8.522, 9.152], [0.859, 4.606, 8.624], [9.867, 2.235, 11.075], [8.26, 2.468, 14.17], [1.22, 8.806, 6.818], [0.638, 3.226, 11.151], [5.155, 5.256, 10.698], [9.922, 4.499, 6.081], [8.8, 5.603, 5.686], [1.813, 5.718, 7.929], [5.887, 7.891, 8.633], [9.433, 7.331, 14.041], [5.997, 5.023, 14.93], [6.277, 9.747, 12.394], [4.932, 5.23, 8.084], [3.539, 5.602, 5.862], [2.017, 9.935, 10.749], [1.958, 2.301, 10.778], [0.9, 5.006, 5.565], [4.862, 9.756, 10.19], [0.8, 9.411, 9.832], [7.848, 8.11, 10.31], [8.749, 7.623, 12.608], [4.967, 3.49, 6.17], [1.839, 7.519, 6.075], [9.322, 8.775, 14.822], [8.409, 1.913, 6.047], [7.998, 6.759, 7.922], [3.024, 1.074, 8.408], [6.465, 5.059, 20.835], [7.576, 3.309, 20.544], [4.899, 10.249, 18.206], [10.298, 10.307, 20.347], [0.808, 9.476, 13.292], [7.907, 1.56, 22.358], [9.465, 1.48, 13.843], [5.098, 1.557, 22.31], [10.297, 3.302, 20.343], [3.8, 10.306, 21.934], [8.933, 0.079, 16.41], [2.328, 10.306, 20.542], [7.578, 10.312, 20.545], [10.437, 0.017, 14.738], [1.213, 1.556, 20.824], [2.962, 5.974, 12.014], [1.215, 8.557, 20.826], [2.656, 8.558, 22.356], [2.656, 1.559, 22.35], [9.053, 3.307, 21.932], [1.215, 5.055, 20.825], [10.487, 3.256, 18.192], [7.044, 1.58, 14.958], [9.012, 8.398, 17.784], [6.466, 8.561, 20.833], [3.78, 4.732, 17.926], [10.112, 6.783, 18.212], [9.109, 5.066, 17.623], [5.049, 10.31, 20.351], [2.385, 8.562, 17.191], [2.273, 5.264, 16.778], [9.052, 10.309, 21.934], [7.909, 5.058, 22.361], [2.694, 1.511, 16.226], [10.35, 1.558, 22.303], [5.099, 5.058, 22.309], [2.327, 6.807, 20.543], [6.462, 1.56, 20.834], [6.724, 6.833, 16.921], [3.555, 10.109, 16.549], [3.801, 6.806, 21.935], [3.798, 3.307, 21.934], [10.166, 10.377, 18.137], [10.296, 6.806, 20.343], [5.099, 8.556, 22.306], [3.574, 6.958, 16.786], [2.656, 5.056, 22.355], [0.995, 10.294, 16.572], [3.875, 1.71, 17.922], [9.055, 6.807, 21.934], [7.909, 8.563, 22.36], [9.037, 1.838, 18.147], [5.094, 3.332, 18.308], [0.991, 6.911, 16.767], [5.048, 6.807, 20.35], [10.351, 5.055, 22.3], [5.048, 3.307, 20.351], [2.328, 3.308, 20.538], [10.351, 8.552, 22.302], [2.615, 4.962, 14.89], [0.923, 8.658, 18.692], [6.15, 8.547, 18.751], [4.094, 2.373, 15.167], [7.615, 8.562, 16.172], [0.991, 5.069, 18.662], [7.577, 6.81, 20.55], [7.443, 1.415, 16.981], [5.128, 6.834, 18.215], [0.948, 1.475, 18.708], [6.412, 10.157, 16.826], [1.437, 3.199, 16.751], [6.23, 8.403, 14.655], [5.713, 3.161, 14.494], [0.774, 3.765, 12.661], [7.597, 5.074, 16.167], [1.668, 5.363, 13.285], [8.514, 6.585, 15.149], [6.498, 3.291, 16.842], [1.836, 1.026, 14.38], [7.221, 3.123, 13.088], [6.277, 1.466, 18.712], [3.669, 8.632, 18.656], [6.162, 5.099, 18.79], [2.32, 0.046, 12.632]]}, "run_times": ["melt and quench of 2 cells with the learned potential PET-MAD, 64 runs (156 atoms): 2,024 to 5,084 s each on 4 vCPUs (AMD EPYC, Intel Xeon).", "r²SCAN relaxation, 128 runs (156 atoms): 91 to 918 s each on 16 vCPUs (AMD EPYC, Intel Xeon).", "HSE06 single point, 4 runs (156 atoms): 401 to 711 s each on 16 vCPUs (AMD EPYC, Intel Xeon)."]}